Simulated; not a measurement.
{"formula": "Ba2TiSi2O8", "space_group": "P4bm", "property": "second-order optical susceptibility", "method": {"name": "r²SCAN perturbation theory to third order, for the electrons at low frequency with the ions held", "program": "The DFT code, with our own scripts for the figures over directions", "known_error": "In our tests on 17 crystals with gaps over 1.5 eV in r²SCAN, a main entry was typically 15% from the one measured with infrared light and at worst 3 times it, in NaNO₂, and small entries were far rougher."}, "notes": ["The response has local fields but no excitons, and keeps r²SCAN's own gap, which is about 4.5 eV on its k-mesh, though a mesh can miss the band edges.", "d is half of χ⁽²⁾, in Voigt's notation with x, y and z along a, b and c. Symmetry, and Kleinman's at low frequency, gives the entries that aren't listed, and all change sign in the inverted crystal.", "A powder's d is Kurtz and Perry's root mean square over orientations, which ignores phase matching. The largest d is a size, without its sign.", "Miller's ratio is the powder's d over the cube of the mean linear susceptibility.", "The remaining notes are on the crystal's structure and ground state.", "In a wide-gap oxide of Ti, V, Nb, Ta, Mo or W, the gap in r²SCAN is typically 0 to 15% below the measured edge of absorption, by our tests."], "structure": {"cell": {"a": 8.552, "c": 5.214}, "sites": [["Ba", "4c", 0.1731, 0.6731, 0], ["Ti", "2a", 0, 0, 0.4596], ["Si", "4c", 0.3719, 0.8719, 0.4831], ["O", "2a", 0, 0, 0.7833], ["O", "2b", 0.5, 0, 0.3673], ["O", "4c", 0.3736, 0.8736, 0.7884], ["O", "8d", 0.0772, 0.2073, 0.3518]], "relaxed_in": "r²SCAN", "starting_structure": "a measured one from the Crystallography Open Database"}, "values": {"powder_d_pm_per_V": 2.98, "largest_d_with_pump_and_harmonic_polarised_alike_pm_per_V": 3.43, "light_polarised_for_that_d": "at θ = 57° from z, at any φ", "d_pm_per_V": {"d31": -3.15, "d33": 1.2}, "refractive_indices_for_light_polarised": {"across c": 1.788, "along c": 1.758}, "miller_ratio_pm_per_V": 0.295}, "measured": ["Measured: refractive index 1.775 (fresnoite, single crystal, at 589 nm, in the basal plane).", "Measured: refractive index 1.765 (at 589 nm, along c).", "Measured: refractive index 1.765 (fresnoite, single crystal, at 589 nm, along c)."], "ground_state": {"method": "r²SCAN", "program": "dft", "energy_above_hull_meV_per_atom": 0, "magnetic_order": "none"}, "run_times": {"this_property": ["r²SCAN DFPT Raman tensors and χ⁽²⁾ with their ground state (26 atoms, 12 k-points, 36-point k-mesh for the density and further k-points of its own for the field's response): 70 s on 16 vCPUs (AMD EPYC)."]}}